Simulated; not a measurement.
{"series": "Exchange of hydroxide, oxide or water for Cl⁻, and a proton, to give Sn(IV) with 3 × chloride, at a net charge of q", "what_changes": "the net charge q, by protons", "about": "These values are gathered from the members' own records, and the series may have further members that aren't given here. A pair of members is compared in the methods that have both. The methods disagree on it if two put it in opposite orders, each by more than any stated margin, and it's otherwise too close to tell if one is within that margin. Signs are counted likewise. A percentage is null where the mean size is within the margin. Agreement between methods doesn't show that they're right.", "quantities": [{"quantity": "log₁₀ K of exchange, with 12 outer waters", "methods_and_checks": ["Single points in def2-TZVPD and SMD water, with any CCSD(T) in a local approximation (DLPNO) and near its basis limit, on B3LYP-D4's structures and vibrations of the lowest forms that a learned potential proposed, at 25 °C. Any CCSD(T) has ωB97M-V's outer waters. All methods share their arrangements, which scatter by about 6 kJ/mol a solute, so small differences between members may be chance. We found too few measured constants of this sort to check it. As a rough guide, this is the check of our binding constants. Against 553 binding constants that were measured, or follow from measured constants, ωB97M-V's values with 12 outer waters were 2.5 powers of ten off on average (50% of their mean size), with a mean error of +1.8."], "members": [{"member": "q = 0", "note": "[SnCl₂(OH)₂(H₂O)₂] + Cl⁻ + H⁺ ⇌ [SnCl₃(OH)(H₂O)₂] + H₂O.", "ωB97M-V": 3.4, "PBE0-D3(BJ)": 3.7, "r²SCAN-D4": 2.1, "CCSD(T)": 4.7}, {"member": "q = −2", "note": "[SnCl₂(OH)₄]²⁻ + Cl⁻ + H⁺ ⇌ [SnCl₃(OH)₃]²⁻ + H₂O.", "ωB97M-V": 3.8, "PBE0-D3(BJ)": 3.0, "r²SCAN-D4": 1.9, "CCSD(T)": 5.0}], "agreement": {"margin": 0.5, "all methods": {"on_each_member's_sign": {"agree": 2, "disagree": 0}, "on_each_pair's_order": {"agree": 0, "disagree": 0, "too_close_to_tell": 1}}, "PBE0-D3(BJ) against ωB97M-V": {"on_each_member's_sign": {"agree": 2, "disagree": 0}, "on_each_pair's_order": {"agree": 0, "disagree": 0, "too_close_to_tell": 1}, "mean_difference": -0.25, "mean_absolute_difference_as_percent_of_the_mean_size": 15.3, "mean_absolute_difference_in_changes_between_members_as_percent_of_their_mean_size": null}, "r²SCAN-D4 against ωB97M-V": {"on_each_member's_sign": {"agree": 2, "disagree": 0}, "on_each_pair's_order": {"agree": 0, "disagree": 0, "too_close_to_tell": 1}, "mean_difference": -1.6, "mean_absolute_difference_as_percent_of_the_mean_size": 44.4, "mean_absolute_difference_in_changes_between_members_as_percent_of_their_mean_size": null}, "CCSD(T) against ωB97M-V": {"on_each_member's_sign": {"agree": 2, "disagree": 0}, "on_each_pair's_order": {"agree": 0, "disagree": 0, "too_close_to_tell": 1}, "mean_difference": 1.25, "mean_absolute_difference_as_percent_of_the_mean_size": 34.7, "mean_absolute_difference_in_changes_between_members_as_percent_of_their_mean_size": null}}}, {"quantity": "log₁₀ K of exchange, with no outer waters", "methods_and_checks": ["Single points in def2-TZVPD and SMD water, with any CCSD(T) in a local approximation (DLPNO) and near its basis limit, on B3LYP-D4's structures and vibrations of the lowest forms that a learned potential proposed, at 25 °C. Each species' form was chosen by ωB97M-V, allowing for outer waters, and so needn't be its lowest without them, or in another method. We found too few measured constants of this sort to check it. As a rough guide, this is the check of our binding constants. Against 553 binding constants that were measured, or follow from measured constants, ωB97M-V's values with no outer waters were 9.3 powers of ten off on average (185% of their mean size), with a mean error of +9.3."], "members": [{"member": "q = 0", "note": "[SnCl₂(OH)₂(H₂O)₂] + Cl⁻ + H⁺ ⇌ [SnCl₃(OH)(H₂O)₂] + H₂O.", "ωB97M-V": 8.0, "PBE0-D3(BJ)": 11.5, "r²SCAN-D4": 9.9, "LC-ωPBE-D3(BJ)": 11.2, "CCSD(T)": 11.0}, {"member": "q = −2", "note": "[SnCl₂(OH)₄]²⁻ + Cl⁻ + H⁺ ⇌ [SnCl₃(OH)₃]²⁻ + H₂O.", "ωB97M-V": 10.1, "PBE0-D3(BJ)": 13.5, "r²SCAN-D4": 12.0, "LC-ωPBE-D3(BJ)": 13.1, "CCSD(T)": 12.9}], "agreement": {"margin": 0.5, "all methods": {"on_each_member's_sign": {"agree": 2, "disagree": 0}, "on_each_pair's_order": {"agree": 1, "disagree": 0}}, "PBE0-D3(BJ) against ωB97M-V": {"on_each_member's_sign": {"agree": 2, "disagree": 0}, "on_each_pair's_order": {"agree": 1, "disagree": 0}, "mean_difference": 3.45, "mean_absolute_difference_as_percent_of_the_mean_size": 38.1, "mean_absolute_difference_in_changes_between_members_as_percent_of_their_mean_size": 4.8}, "r²SCAN-D4 against ωB97M-V": {"on_each_member's_sign": {"agree": 2, "disagree": 0}, "on_each_pair's_order": {"agree": 1, "disagree": 0}, "mean_difference": 1.9, "mean_absolute_difference_as_percent_of_the_mean_size": 21.0, "mean_absolute_difference_in_changes_between_members_as_percent_of_their_mean_size": 0.0}, "LC-ωPBE-D3(BJ) against ωB97M-V": {"on_each_member's_sign": {"agree": 2, "disagree": 0}, "on_each_pair's_order": {"agree": 1, "disagree": 0}, "mean_difference": 3.1, "mean_absolute_difference_as_percent_of_the_mean_size": 34.3, "mean_absolute_difference_in_changes_between_members_as_percent_of_their_mean_size": 9.5}, "CCSD(T) against ωB97M-V": {"on_each_member's_sign": {"agree": 2, "disagree": 0}, "on_each_pair's_order": {"agree": 1, "disagree": 0}, "mean_difference": 2.9, "mean_absolute_difference_as_percent_of_the_mean_size": 32.0, "mean_absolute_difference_in_changes_between_members_as_percent_of_their_mean_size": 9.5}}}, {"quantity": "the product's shortest bond from the centre to that ligand, in Å", "methods_and_checks": ["B3LYP-D4 in C-PCM water, with no outer waters. Each species' form was chosen by ωB97M-V, allowing for outer waters, and so needn't be its lowest without them, or in another method."], "members": [{"member": "q = 0", "note": "In [SnCl₃(OH)(H₂O)₂].", "B3LYP-D4": 2.41}, {"member": "q = −2", "note": "In [SnCl₃(OH)₃]²⁻.", "B3LYP-D4": 2.519}]}]}